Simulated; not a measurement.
{"formula": "Mg2ZnO3", "space_group": "P-3m1", "property": "core-level shift in X-ray photoemission", "of": {"line": "O 1s", "reference": "IrO₂, in space group 136"}, "method": {"name": "r²SCAN without spin–orbit coupling, with a core electron taken out of one atom in a supercell of 54 atoms, and the valence electrons relaxed (ΔSCF). Our own script subtracts the reference crystal's result", "program": "VASP 6.6.1, with our DFT code and pydefect 0.10.1 for a charged supercell's images", "known_error": "In our tests on 16 lines of oxides with a gap, 11 shifts were 0.4 to 1.5 eV above the measured ones, by 1.1 on average, and the others, which were Ti's and those of the narrow-gap Bi₂O₂Se, were up to 0.8 below them."}, "notes": ["The hole leaves the supercell charged. The screening part includes a correction of +0.75 eV for its periodic images, with the electrons' permittivity of 3.4 to 3.5 that our DFT code gives in r²SCAN.", "Counted from the valence band's top, as the known error's measurements of such crystals are too, a shift tells as much of that top as of the atom's charge. Counted from the Fermi level, as most spectra are, the line would lie higher by up to that top's real distance from the conduction band. The top is r²SCAN's, whose error differs between kinds of state, so a small shift between two crystals with unlike tops may be the functional's.", "The sites of O are numbered as the structure lists them, and a value without a site is the mean over its atoms.", "A positive shift is a higher binding energy than the reference's. The initial-state part is from the level's depth in the ground state, and the screening part is positive where the hole is screened less well than in the reference. Satellites, vibrations and surfaces are left out.", "The level's depth is from the crystal's own cell, and the screening part from two runs of the supercell with the same settings, with the hole and without. There the hole's atom is a species of its own, and the others may have softer PAW files.", "The reference was calculated at its measured structure.", "The remaining notes are on the crystal's structure and ground state.", "The gap in r²SCAN is typically 20 to 30% too narrow, by our tests."], "caution": "The crystal's structure or ground state is in some doubt; see the notes after the results.", "structure": {"cell": {"a": 2.991, "c": 7.307}, "sites": [["Mg", "2d", "1/3", "2/3", 0.3341], ["Zn", "1a", 0, 0, 0], ["O", "1b", 0, 0, 0.5], ["O", "2d", "1/3", "2/3", 0.8283]], "relaxed_in": "r²SCAN", "starting_structure": "a calculated one from the Materials Project"}, "values": {"binding_energy_from_the_valence_band_top_eV": 528.46, "binding_energy_shift_eV": -1.54, "initial_state_part_eV": -3.6, "screening_part_eV": 2.07, "binding_energy_from_the_valence_band_top_by_site_eV": {"O1": 528.53, "O2": 528.43}, "binding_energy_shift_by_site_eV": {"O1": -1.47, "O2": -1.57}, "initial_state_part_by_site_eV": {"O1": -3.86, "O2": -3.47}, "screening_part_by_site_eV": {"O1": 2.39, "O2": 1.9}, "counted_from": "the valence band's top", "reference_counted_from": "the Fermi level"}, "ground_state": {"method": "r²SCAN", "program": "our DFT code", "energy_above_hull_meV_per_atom": 34, "magnetic_order": "none"}, "notes_on_the_results": {"notes": ["The remaining notes are on the crystal's structure and ground state.", "Learned potentials relaxed some other structures of this formula and put them higher, and DFT didn't calculate them, so one may still be lower."]}, "run_times": {"this_property": ["Our DFT code, r²SCAN DFPT permittivity and Born charges with their ground state (6 atoms, 243 k-points, further k-points of its own for the field's response): 11 s on 4 vCPUs (AMD EPYC).", "pydefect, image-charge correction: 2 s on 4 vCPUs (AMD EPYC).", "Its runs, timed or not, include those on its reference."]}}